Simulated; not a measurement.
{"formula": "Ca3RhN3", "space_group": "P6_3/m", "property": "band gap", "method": {"name": "HSE06, without phonons or spin–orbit coupling, but for the values that name the coupling", "program": "dft", "known_error": "In our tests on 13 compounds of Ru, Rh or Os without moments, to which it gave under 2.3 eV, HSE06's gap was always wider than the measured one, by 0.35 eV on average."}, "notes": ["The change that spin–orbit coupling makes to the gap is from HSE06 made self-consistent with it."], "caution": "The crystal's structure or ground state is in some doubt; see the notes after the results.", "values": {"band_gap_eV": 0.59, "gap_type": "direct", "valence_top_at": "K", "conduction_bottom_at": "K", "least_direct_gap_eV": 0.59, "band_gap_with_spin_orbit_eV": 0.58, "gap_type_with_spin_orbit": "indirect", "valence_top_with_spin_orbit_at": "Γ", "least_direct_gap_with_spin_orbit_eV": 0.61}, "structure": {"cell": {"a": 7.286, "c": 4.945}, "sites": [["Ca", "6h", 0.3617, 0.0962, 0.25], ["Rh", "2c", "1/3", "2/3", 0.25], ["N", "6h", 0.1006, 0.7153, 0.25]], "relaxed_in": "r²SCAN", "starting_structure": "a calculated one from the Materials Project"}, "ground_state": {"method": "r²SCAN", "program": "dft", "energy_above_hull_meV_per_atom": 53, "band_gap_eV": 0.0, "magnetic_order": "none"}, "notes_on_the_results": {"notes": ["The valence bands are as high at M, to within 0.01 eV.", "The structure was relaxed as a metal's, since r²SCAN leaves it no gap.", "The remaining notes are on the crystal's structure and ground state.", "Another structure of this formula, one from OQMD in space group Cmcm, lies 42 meV per atom below the crystal."]}, "run_times": {"this_property": ["HSE06 single point with band energies, 4 runs (14 atoms): from 29 s (96 k-points, bands at 5 k-points) to 38 s (96 k-points, bands at 3 k-points) on 16 vCPUs (AMD EPYC), summing to 2.3 min.", "HSE06 single point, 2 runs (14 atoms): 18 s (96 k-points) and 18 s (80 k-points) on 16 vCPUs.", "r²SCAN+SOC single point with band energies (14 atoms, 175 k-points, with a search for the band edges over many further k-points): 17 s on 16 vCPUs (AMD EPYC).", "HSE06+SOC single point with band energies, 2 runs (14 atoms, 80 k-points): 2.6 min (bands at 5 k-points) and 2.9 min (bands at 2 k-points) on 32 vCPUs (AMD EPYC).", "Together these used 3.8 vCPU-hours."]}}